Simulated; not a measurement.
{"formula": "ZrAlGe", "space_group": "Cmcm", "property": "optical response and colour of a metal", "method": {"name": "r²SCAN", "program": "dft", "known_error": "In our tests on 21 metals, its reflectance near 633 nm missed the measured one by 4 percentage points in the median, but by 19 to 28 in copper, TiN and AuAl₂, and in an earlier test by 38 in VN."}, "notes": ["The spectrum is that of independent particles, without local fields or spin–orbit coupling. The free electrons' damping isn't calculated, but taken as 0.1 eV. The transitions between bands are smeared by 0.1 eV, and their lifetimes, which would smooth peaks and dips, are left out.", "A reflectance is a flat surface's at normal incidence, and the colour is that of its mirror reflection in daylight. They and ε are means over polarisations. The film is free-standing and has that mean ε, and the sunlight is AM1.5G. The sphere is far smaller than the wavelength, and a value for a range is a mean over photon energy.", "The lowest plasmon is taken as the first energy at which ε₁ rises through zero with an ε₂ under 2, or under 5 if that zero is sharp. The strongest peak of energy loss can lie far higher. Over 8 eV ε₁ often grazes zero, so the plasmon can be many eV wide, and another zero could have counted. Its energy hasn't been tested against measurement."], "structure": {"cell": {"a": 3.886, "b": 14.631, "c": 3.855}, "sites": [["Zr", "4c", 0, 0.0931, 0.25], ["Al", "4c", 0, 0.7515, 0.25], ["Ge", "4c", 0, 0.4283, 0.25]], "relaxed_in": "r²SCAN", "starting_structure": "a calculated one from the Alexandria database"}, "values": {"unscreened_plasma_energy_of_free_electrons_eV": 4.73, "least_unscreened_plasma_energy_over_polarisations_eV": 4.24, "polarisation_of_plasmon_and_onset": "along c", "lowest_plasmon_eV": 17.21, "interband_onset_eV": null, "reflectance_percent": {"450 nm": 52, "550 nm": 53, "633 nm": 51, "650 nm": 52}, "permittivity_at_633_nm": {"ε1": 7.6, "ε2": 23}, "interband_ε2": {"0.5 eV": 35, "0.75 eV": 20, "1 eV": 18, "1.25 eV": 20, "1.5 eV": 21, "2 eV": 22, "3 eV": 20, "5 eV": 13}, "colour_CIELAB": {"L*": 78, "a*": -2, "b*": 0, "C*": 2}, "sunlight_absorbed_by_an_opaque_piece_percent": 45, "daylight_through_a_10_nm_film_percent": 18, "width_of_hyperbolic_range_eV": 0.0, "absorption_of_a_small_sphere_in_water_um2_per_um3": {"400 to 700 nm": 10, "700 to 1350 nm": 5.4}, "mean_interband_ε2_from_800_to_2500_nm": 21}, "ground_state": {"method": "r²SCAN", "program": "dft", "energy_above_hull_meV_per_atom": 78, "magnetic_order": "none"}, "notes_on_the_results": {"notes": ["The free electrons' plasma energy is 4.73 eV (4.8 along a, 4.2 along b and 5.1 along c). The plasmon is given for light polarised along c, where the crystal conducts best. That polarisation's ε₁ first rises through zero at 1.30 eV, but with an ε₂ of 20 that is too damped to count as a plasmon. The lowest zero that is sharp, or has little loss, is the plasmon at 17.21 eV.", "Up to 8 eV, the mean ε₂ of the transitions between bands has a local peak of 25 at 2.4 eV. For light polarised along c, the ε₂ of the transitions between bands is already over 1 at 0.3 eV, the lowest energy that is looked at, so no onset is given. A clear window, in which it stays under 1 just above the plasmon, is looked for only where the plasmon lies under 5 eV.", "At 633 nm, by axis, ε is 11 + 17i along a, 8.1 + 31i along b and 3.8 + 21i along c. Depending on the polarisation, it reflects 45% along a, 57% along b and 51% along c, a contrast of 12 points.", "The absorption of a small sphere of it in water has no strong, clear peak between 0.5 and 5 eV, but rises to 42 μm² per μm³ by 5 eV. The sphere's plasmon needs ε₁ near −3.5 and a small ε₂.", "From 2.89 eV to 3.79 eV, ε₁ is negative for one polarisation and positive for another, and that is the widest of several such stretches. But to count as hyperbolic it has to be larger in size than ε₂ in both, and no such range is 0.05 eV wide. Within that stretch it comes nearest at 3.56 eV, where ε is −0.47 + 18i along a, −1.4 + 19i along b and 1.4 + 19i along c."]}, "run_times": {"this_property": ["r²SCAN single point with independent-particle optics (6 atoms, 512 k-points, 256-point k-mesh for the optics, 73 bands, k·p interpolation between the k-points): 56 s on 4 vCPUs (Intel Xeon)."]}}